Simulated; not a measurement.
{"subject": "A step of wet etching: the Sn–O bond of Sn(OH)₃–OSi(OH)₃, attacked in water by HF with H₃O⁺, with 3 further water molecules", "context": "The cluster is a free molecule that stands for one site of a silicate of Sn, with no lattice to hold it. A metal starts with at most four neighbours here, fewer than it has in many solids, and so may react far more easily than its film. Its levels include its uptake of water, which is taken to be fast, so they aren't like for like with a nonmetal's. It can take up only the case's own few waters, which it shares with any second metal, so it may still have too few. The etchant is met in acidified HF. Clusters and etchants are crossed systematically, so this needn't be a workable etch, and one step's rate isn't a film's etch rate.", "cluster_smiles": "O[Si](O)(O)[O:2][Sn:1]([OH])([OH])[OH]", "etchant_smiles": "[FH:3].[OH3+]", "numbered_atoms": "1 is the centre, 2 leaves it, and 3 or an atom like it attacks. Protons on N, O, S and halogens are free to move, so the names are of the starting forms.", "total_charge": 1, "method": {"search": "A learned potential (OrbMol-v2), with a correction for the solvent that we fitted to DFT, searched at random for the complexes, intermediates and saddles, with protons passing directly or by way of the other molecules. It kept only paths on which the named etchant breaks the named bond, though a water may bind the centre too, and which leave the cluster's other bonds whole. So an attack by another of the molecules, on another bond or on a capping group may be faster. It also left out structures with a further bridge to a metal, which can be much lower. Most of that search ran on a quicker network that we taught to copy the potential, which then refined the lowest. A second search tried more of the waters on each metal, and other ways of sharing them and their protons, at the minima and saddles of the likelier paths, and a third did so again at those that then seemed to decide the barrier. DFT converged those that seemed clearly lower, and ωB97M-V chose among them. B3LYP-D4 binds each of a metal's ligands about 10 kJ/mol more weakly than ωB97M-V. That, and its liking for H₃O⁺, were then allowed for in choosing those forms, the paths and the side wells. All structures are closed shells, so no path by way of radicals, or of the solid's own electrons and holes, was searched.", "structures_and_vibrations": "B3LYP-D4 in PySCF, in a C-PCM continuum of water with SMD's radii (but at least 2 Å for metals), then converged the lowest candidates, followed each saddle downhill to both its ends by relaxations in short steps, and gave the vibrations, by differences of its forces. Its basis is def2-SVP on H to F, and def2-TZVP on heavier atoms without the main groups' f functions, with diffuse functions on N, chalcogens and halogens. Every structure, vibration and energy here is from DFT or beyond. ", "energies": "Final energies are single points by PySCF, in the def2-TZVPD basis with density fitting, in SMD's continuum of water at 25 °C, with SMD18's radii for Br and I and at least 2 Å for each metal. Elements past Kr have def2's scalar-relativistic core potentials, and there is no other relativity, no spin–orbit coupling and no counterpoise correction. The second continuum is C-PCM, with 1.2 times the van der Waals radii (1.32 Å for H, and at least 2.4 Å for metals) and no surface tensions. The values in a vacuum are on the same structures. There most ions with two or more negative charges don't bind their last electrons, which only the basis holds in. CCSD(T) is a composite estimate of its basis limit in a vacuum, with ωB97M-V's solvation energy added: Hartree–Fock in quadruple zeta, MP2's correlation extrapolated from triple and quadruple zeta (both by PySCF), and Psi4's DLPNO-CCSD(T) less its local MP2 in triple zeta, with its normal cut-offs, but for a tight one on pairs and looser ones on triples. The bases are jun-cc-pV(n+d)Z for H, B to F and Al to Cl, cc-pwCVnZ for the d block, and aug-cc-pwCVnZ less its highest diffuse shell for the heavier p block, with core potentials from Cu on. The d block's outer cores and the heavier p block's d shells are correlated, and other cores are frozen. On 14 small reactions of ours, the local approximation was 0.014 eV (0.6% of their mean size) from canonical CCSD(T) on average, and at most 0.04 eV (3%), and bound every complex a little too weakly.", "charges_and_bond_orders": "Charges, Wiberg's bond orders (both in intrinsic atomic orbitals) and frontier levels are ωB97M-V's in SMD. Atoms are numbered by their lines in that point's own structure, and angles are in degrees.", "free_energies": "A free energy adds to each method's energy the zero-point and thermal terms of a rigid rotor and harmonic oscillator, with Grimme's free-rotor entropy for soft modes, at 1 mol/L. Each state is the lowest arrangement that was found for it, with no symmetry number or entropy of conformers, so values are for one bond. Changes of conformer and of hydrogen bonds, the moves of protons away from an intermediate's centre or within the reactants' and products' complexes, and a metal's uptake of water are all taken to be fast.", "barriers_and_rates": "The barrier is the largest rise in free energy along the path, from the separate reactants, their complex, or any intermediate that is reached before that rise's top. B3LYP-D4, with estimated thermal terms, judges which minima off the path are so reached. But where such a minimum seemed deep enough to raise the barrier, and its way in lay within about 30 kJ/mol of that top, ωB97M-V at 25 °C settles it for all methods. Every method's barrier is along the path that is lowest by ωB97M-V, which needn't be its own lowest. Rates are Eyring's, with no tunnelling or recrossing. The continuum is that of pure water at 25 °C at every temperature, which is a rough stand-in for a hot or concentrated bath, and its own entropy is counted in the energy. Bringing molecules together costs a gas's entropy here, so a barrier from the separate reactants probably grows too fast with temperature, by roughly 15 kJ/mol in 100 K, and these rates give no reliable activation energy."}, "known_errors": "These calculations missed their check against measurements, in every method. On 31 measured rates of molecules in water, ωB97M-V's barriers are 13 kJ/mol (17%) off on average, which is over a hundredfold in rate. It orders 49 of 53 clearly different pairs of molecules' rates rightly, but its differences are about as far off as the measured ones are large. Against 19 etch rates of Si, Ge and their compounds, each taken as one site's barrier, it's 27 kJ/mol (30%) off, and orders only 16 of 21 clear pairs rightly, so it doesn't predict selectivities. Its 22 activation energies are 30 kJ/mol (51%) too low on average. No molecule tested an oxidation, fluoride's attack on Si, or any bond of Si or Ge but Si–O, and nothing tested HfO₂, ZrO₂, a low-k film or any III–V compound but AlN. For metals, ωB97M-V's barriers are 15 kJ/mol (29%) too low on average for eight exchanges on dissolved Al and Ga. Against nine etch rates of metals' oxides they are 44 (54%) too low, and order only 8 of 14 clear pairs rightly. In our own tests, three new searches in place of the one, with an earlier and less thorough way of following them up, moved 102 barriers by 4 kJ/mol (6%) on average, 13 of them by over 10, and by at most 26. Converging and vibrating the structures again in a triple-zeta basis on every atom moved 21 smaller cases' barriers by 1.2 kJ/mol (1.4%) on average, and by at most 4. The forces leave out the grid's response. Adding it, on a finer grid, moved 34 structures' free energies by 0.3 kJ/mol on average (0.4% of a typical barrier), and by at most 3.", "separate_reactants": {"about": "The zero of every level is the cluster alone at 1 mol/L, and the etchant together with its waters at 1 mol/L, each in the continuum. That leaves out the coming together of HF and H₃O⁺ from a dilute bath, whose free energy is +21 kJ/mol by ωB97M-V at 1 mol/L, from three waters round each. Its metal has taken up no more water there, so the other levels include any that it then binds.", "cluster": {"centre": "Sn6", "centre's_charge": 2.06, "centre's_neighbours": [{"atoms": "Sn6–O5", "group": "O(Si), which leaves", "length_ang": 1.978, "bond_order": 0.63, "charge": -1.03, "hydrogen_bonds_accepted": 0}, {"atoms": "Sn6–O7", "group": "OH", "length_ang": 1.991, "bond_order": 0.67, "charge": -0.89, "hydrogen_bonds_accepted": 1, "angle_from_the_leaving_atom": 98}, {"atoms": "Sn6–O8", "group": "OH", "length_ang": 1.969, "bond_order": 0.74, "charge": -0.9, "hydrogen_bonds_accepted": 0, "angle_from_the_leaving_atom": 113}, {"atoms": "Sn6–O9", "group": "OH", "length_ang": 1.967, "bond_order": 0.74, "charge": -0.9, "hydrogen_bonds_accepted": 0, "angle_from_the_leaving_atom": 111}], "highest_filled_eV": -11.236, "lowest_empty_eV": -0.272}, "etchant_with_its_waters": {"molecules": "HF + H₃O⁺ + 3 H₂O", "highest_filled_eV": -12.274, "imaginary_modes_counted_as_real_per_cm": ["30i"]}}, "mechanism": "binding first: the metal takes a new group, beside its waters or in place of one, and the bond breaks afterwards", "lowest_path_found": [{"point": "the reactants' complex", "molecules": "SiSnH₁₁O₉⁺ + HF + 2 H₂O", "free_energy_at_25_C_kJ_per_mol": {"ωB97M-V": -63.2, "PBE0-D3(BJ)": -48.1, "r²SCAN-D4": -61.7, "LC-ωPBE-D3(BJ)": -56.1, "ωB97M-V in C-PCM": -76.4}, "energy_without_thermal_terms_by_ωB97M-V_kJ_per_mol": -141.7, "centre": "Sn6", "centre's_charge": 2.02, "centre's_neighbours": [{"atoms": "Sn6–O5", "group": "O(Si), which leaves", "length_ang": 1.971, "bond_order": 0.57, "charge": -1.04, "hydrogen_bonds_accepted": 0}, {"atoms": "Sn6–O7", "group": "OH", "length_ang": 1.993, "bond_order": 0.67, "charge": -0.92, "hydrogen_bonds_accepted": 0, "angle_from_the_leaving_atom": 166}, {"atoms": "Sn6–O8", "group": "OH", "length_ang": 2.043, "bond_order": 0.54, "charge": -0.83, "hydrogen_bonds_accepted": 1, "angle_from_the_leaving_atom": 95}, {"atoms": "Sn6–O9", "group": "OH₂", "length_ang": 2.209, "bond_order": 0.33, "charge": -0.7, "hydrogen_bonds_accepted": 0, "angle_from_the_leaving_atom": 82}, {"atoms": "Sn6–O12", "group": "OH₂", "length_ang": 2.201, "bond_order": 0.34, "charge": -0.7, "hydrogen_bonds_accepted": 0, "angle_from_the_leaving_atom": 87}, {"atoms": "Sn6–O13", "group": "OH₂", "length_ang": 2.147, "bond_order": 0.38, "charge": -0.72, "hydrogen_bonds_accepted": 0, "angle_from_the_leaving_atom": 85}]}, {"point": "saddle 1", "what": "Between the two ends of its descents, Sn6–F10 forms.", "unstable_mode_per_cm": "133i", "that_mode_mostly_changes": ["Sn6–F10"], "free_energy_at_25_C_kJ_per_mol": {"ωB97M-V": -23.8, "PBE0-D3(BJ)": -2.9, "r²SCAN-D4": -23.0, "LC-ωPBE-D3(BJ)": -10.3, "ωB97M-V in C-PCM": -30.3}, "energy_without_thermal_terms_by_ωB97M-V_kJ_per_mol": -115.9, "centre": "Sn6", "centre's_charge": 1.99, "centre's_neighbours": [{"atoms": "Sn6–O5", "group": "O(Si), which leaves", "length_ang": 1.976, "bond_order": 0.62, "charge": -1.02, "hydrogen_bonds_accepted": 0}, {"atoms": "Sn6–O7", "group": "OH", "length_ang": 1.98, "bond_order": 0.7, "charge": -0.91, "hydrogen_bonds_accepted": 0, "angle_from_the_leaving_atom": 173}, {"atoms": "Sn6–O8", "group": "OH₂", "length_ang": 2.199, "bond_order": 0.36, "charge": -0.71, "hydrogen_bonds_accepted": 0, "angle_from_the_leaving_atom": 96}, {"atoms": "Sn6–O9", "group": "OH₂", "length_ang": 2.212, "bond_order": 0.34, "charge": -0.7, "hydrogen_bonds_accepted": 0, "angle_from_the_leaving_atom": 90}, {"atoms": "Sn6–F10", "group": "F", "length_ang": 2.67, "bond_order": 0.12, "charge": -0.69, "hydrogen_bonds_accepted": 2, "angle_from_the_leaving_atom": 83}, {"atoms": "Sn6–O12", "group": "OH₂", "length_ang": 2.186, "bond_order": 0.35, "charge": -0.7, "hydrogen_bonds_accepted": 0, "angle_from_the_leaving_atom": 87}, {"atoms": "Sn6–O13", "group": "OH₂", "length_ang": 2.192, "bond_order": 0.36, "charge": -0.71, "hydrogen_bonds_accepted": 0, "angle_from_the_leaving_atom": 89}]}, {"point": "intermediate 1", "what": "an intermediate with the bond whole, and a new group other than water on the metal", "molecules": "SiSnH₁₀O₈F⁺ + 3 H₂O", "free_energy_at_25_C_kJ_per_mol": {"ωB97M-V": -96.5, "PBE0-D3(BJ)": -80.1, "r²SCAN-D4": -95.9, "LC-ωPBE-D3(BJ)": -88.8, "ωB97M-V in C-PCM": -109.9}, "energy_without_thermal_terms_by_ωB97M-V_kJ_per_mol": -180.5, "centre": "Sn6", "centre's_charge": 2.04, "centre's_neighbours": [{"atoms": "Sn6–O5", "group": "O(Si), which leaves", "length_ang": 1.993, "bond_order": 0.57, "charge": -1.04, "hydrogen_bonds_accepted": 0}, {"atoms": "Sn6–O7", "group": "OH₂", "length_ang": 2.171, "bond_order": 0.36, "charge": -0.71, "hydrogen_bonds_accepted": 0, "angle_from_the_leaving_atom": 88}, {"atoms": "Sn6–O8", "group": "OH", "length_ang": 1.99, "bond_order": 0.68, "charge": -0.93, "hydrogen_bonds_accepted": 0, "angle_from_the_leaving_atom": 172}, {"atoms": "Sn6–O9", "group": "OH₂", "length_ang": 2.143, "bond_order": 0.38, "charge": -0.72, "hydrogen_bonds_accepted": 0, "angle_from_the_leaving_atom": 85}, {"atoms": "Sn6–F10", "group": "F", "length_ang": 2.018, "bond_order": 0.45, "charge": -0.65, "hydrogen_bonds_accepted": 1, "angle_from_the_leaving_atom": 91}, {"atoms": "Sn6–O13", "group": "OH₂", "length_ang": 2.147, "bond_order": 0.38, "charge": -0.72, "hydrogen_bonds_accepted": 0, "angle_from_the_leaving_atom": 88}]}, {"point": "saddle 2", "what": "Between the two ends of its descents, H20 moves from O9 to O12 and H28 moves from O12 to O5.", "unstable_mode_per_cm": "622i", "that_mode_mostly_changes": ["O5–H28", "O12–H28"], "free_energy_at_25_C_kJ_per_mol": {"ωB97M-V": -64.7, "PBE0-D3(BJ)": -55.7, "r²SCAN-D4": -73.1, "LC-ωPBE-D3(BJ)": -61.1, "ωB97M-V in C-PCM": -75.5}, "energy_without_thermal_terms_by_ωB97M-V_kJ_per_mol": -141.5, "note": "By ωB97M-V, with the thermal terms, it lies under a neighbouring minimum, and so is no barrier from that side.", "centre": "Sn6", "centre's_charge": 2.03, "centre's_neighbours": [{"atoms": "Sn6–O5", "group": "O(Si), which leaves", "length_ang": 2.129, "bond_order": 0.4, "charge": -0.94, "hydrogen_bonds_accepted": 1}, {"atoms": "Sn6–O7", "group": "OH₂", "length_ang": 2.155, "bond_order": 0.38, "charge": -0.72, "hydrogen_bonds_accepted": 0, "angle_from_the_leaving_atom": 91}, {"atoms": "Sn6–O8", "group": "OH₂", "length_ang": 2.178, "bond_order": 0.35, "charge": -0.71, "hydrogen_bonds_accepted": 0, "angle_from_the_leaving_atom": 89}, {"atoms": "Sn6–O9", "group": "OH", "length_ang": 2.022, "bond_order": 0.6, "charge": -0.89, "hydrogen_bonds_accepted": 1, "angle_from_the_leaving_atom": 87}, {"atoms": "Sn6–F10", "group": "F", "length_ang": 1.999, "bond_order": 0.49, "charge": -0.67, "hydrogen_bonds_accepted": 0, "angle_from_the_leaving_atom": 178}, {"atoms": "Sn6–O13", "group": "OH", "length_ang": 2.012, "bond_order": 0.61, "charge": -0.89, "hydrogen_bonds_accepted": 1, "angle_from_the_leaving_atom": 87}], "other_changing_bonds": [{"atoms": "O5–H28", "length_ang": 1.228, "bond_order": 0.39}, {"atoms": "O9–H20", "length_ang": 1.646, "bond_order": 0.14}, {"atoms": "O12–H28", "length_ang": 1.193, "bond_order": 0.43}]}, {"point": "intermediate 2", "what": "an intermediate with the bond whole, and a new group other than water on the metal", "molecules": "SiSnH₁₀O₈F⁺ + 3 H₂O", "free_energy_at_25_C_kJ_per_mol": {"ωB97M-V": -64.3, "PBE0-D3(BJ)": -51.3, "r²SCAN-D4": -67.2, "LC-ωPBE-D3(BJ)": -56.2, "ωB97M-V in C-PCM": -72.2}, "energy_without_thermal_terms_by_ωB97M-V_kJ_per_mol": -152.1, "centre": "Sn6", "centre's_charge": 2.03, "centre's_neighbours": [{"atoms": "Sn6–O5", "group": "OH(Si), which leaves", "length_ang": 2.206, "bond_order": 0.32, "charge": -0.87, "hydrogen_bonds_accepted": 0}, {"atoms": "Sn6–O7", "group": "OH₂", "length_ang": 2.148, "bond_order": 0.38, "charge": -0.72, "hydrogen_bonds_accepted": 0, "angle_from_the_leaving_atom": 89}, {"atoms": "Sn6–O8", "group": "OH₂", "length_ang": 2.171, "bond_order": 0.36, "charge": -0.71, "hydrogen_bonds_accepted": 0, "angle_from_the_leaving_atom": 87}, {"atoms": "Sn6–O9", "group": "OH", "length_ang": 2.005, "bond_order": 0.64, "charge": -0.89, "hydrogen_bonds_accepted": 1, "angle_from_the_leaving_atom": 84}, {"atoms": "Sn6–F10", "group": "F", "length_ang": 1.992, "bond_order": 0.5, "charge": -0.66, "hydrogen_bonds_accepted": 0, "angle_from_the_leaving_atom": 178}, {"atoms": "Sn6–O13", "group": "OH", "length_ang": 2.011, "bond_order": 0.61, "charge": -0.88, "hydrogen_bonds_accepted": 1, "angle_from_the_leaving_atom": 87}]}, {"point": "saddle 3", "what": "Between the two ends of its descents, Sn6–O5 breaks.", "unstable_mode_per_cm": "59i", "that_mode_mostly_changes": ["O5–Sn6"], "free_energy_at_25_C_kJ_per_mol": {"ωB97M-V": -34.8, "PBE0-D3(BJ)": -11.0, "r²SCAN-D4": -32.6, "LC-ωPBE-D3(BJ)": -18.8, "ωB97M-V in C-PCM": -46.8}, "energy_without_thermal_terms_by_ωB97M-V_kJ_per_mol": -125.9, "centre": "Sn6", "centre's_charge": 2.01, "centre's_neighbours": [{"atoms": "Sn6–O5", "group": "OH(Si), which leaves", "length_ang": 2.565, "bond_order": 0.16, "charge": -0.89, "hydrogen_bonds_accepted": 0}, {"atoms": "Sn6–O7", "group": "OH₂", "length_ang": 2.273, "bond_order": 0.29, "charge": -0.69, "hydrogen_bonds_accepted": 0, "angle_from_the_leaving_atom": 65}, {"atoms": "Sn6–O8", "group": "OH₂", "length_ang": 2.207, "bond_order": 0.34, "charge": -0.71, "hydrogen_bonds_accepted": 0, "angle_from_the_leaving_atom": 73}, {"atoms": "Sn6–O9", "group": "OH", "length_ang": 1.992, "bond_order": 0.66, "charge": -0.87, "hydrogen_bonds_accepted": 1, "angle_from_the_leaving_atom": 85}, {"atoms": "Sn6–F10", "group": "F", "length_ang": 2.016, "bond_order": 0.46, "charge": -0.68, "hydrogen_bonds_accepted": 0, "angle_from_the_leaving_atom": 141}, {"atoms": "Sn6–O11", "group": "OH₂", "length_ang": 2.274, "bond_order": 0.29, "charge": -0.7, "hydrogen_bonds_accepted": 0, "angle_from_the_leaving_atom": 145}, {"atoms": "Sn6–O13", "group": "OH", "length_ang": 1.993, "bond_order": 0.65, "charge": -0.86, "hydrogen_bonds_accepted": 1, "angle_from_the_leaving_atom": 83}]}, {"point": "the products' complex", "molecules": "SnH₈O₅F⁺ + SiH₄O₄ + 2 H₂O", "free_energy_at_25_C_kJ_per_mol": {"ωB97M-V": -70.2, "PBE0-D3(BJ)": -54.8, "r²SCAN-D4": -70.6, "LC-ωPBE-D3(BJ)": -59.5, "ωB97M-V in C-PCM": -75.0}, "energy_without_thermal_terms_by_ωB97M-V_kJ_per_mol": -161.8, "centre": "Sn6", "centre's_charge": 2.04, "centre's_neighbours": [{"atoms": "Sn6–O5", "group": "OH(Si), which leaves", "length_ang": 4.12, "bond_order": 0, "charge": -0.88, "hydrogen_bonds_accepted": 1}, {"atoms": "Sn6–O7", "group": "OH₂", "length_ang": 2.205, "bond_order": 0.33, "charge": -0.69, "hydrogen_bonds_accepted": 0}, {"atoms": "Sn6–O8", "group": "OH", "length_ang": 2.003, "bond_order": 0.64, "charge": -0.9, "hydrogen_bonds_accepted": 1}, {"atoms": "Sn6–O9", "group": "OH₂", "length_ang": 2.169, "bond_order": 0.37, "charge": -0.71, "hydrogen_bonds_accepted": 0}, {"atoms": "Sn6–F10", "group": "F", "length_ang": 1.992, "bond_order": 0.5, "charge": -0.66, "hydrogen_bonds_accepted": 0}, {"atoms": "Sn6–O12", "group": "OH", "length_ang": 2.011, "bond_order": 0.62, "charge": -0.88, "hydrogen_bonds_accepted": 1}, {"atoms": "Sn6–O13", "group": "OH₂", "length_ang": 2.163, "bond_order": 0.37, "charge": -0.72, "hydrogen_bonds_accepted": 0}]}], "barrier": {"at_25_C_kJ_per_mol": {"ωB97M-V": 61.7, "PBE0-D3(BJ)": 69.1, "r²SCAN-D4": 63.3, "LC-ωPBE-D3(BJ)": 69.9, "ωB97M-V in C-PCM": 63.0}, "range_over_the_methods_kJ_per_mol": 8.2, "that_range_as_percent_of_ωB97M-V's_barrier": 13, "by_ωB97M-V_it_runs": "from intermediate 1 to saddle 3", "its_parts_by_ωB97M-V_kJ_per_mol": {"energy_in_a_vacuum": 87.5, "the_continuum": -32.9, "zero_point_energy": 3.8, "thermal_enthalpy": -2.5, "minus_T_times_entropy": 5.9}, "the_same_rise_by_the_structures'_B3LYP-D4_kJ_per_mol": 66.3}, "rates": [{"celsius": 25, "barrier_by_ωB97M-V_kJ_per_mol": 61.7, "log10_of_the_rate_per_second_with_1_mol_per_L_of_etchant_with_its_parts_together": {"ωB97M-V": 2.0, "PBE0-D3(BJ)": 0.7, "r²SCAN-D4": 1.7, "LC-ωPBE-D3(BJ)": 0.5, "ωB97M-V in C-PCM": 1.8}}, {"celsius": 80, "barrier_by_ωB97M-V_kJ_per_mol": 62.5, "log10_of_the_rate_per_second_with_1_mol_per_L_of_etchant_with_its_parts_together": {"ωB97M-V": 3.6, "PBE0-D3(BJ)": 2.5, "r²SCAN-D4": 3.4, "LC-ωPBE-D3(BJ)": 2.4, "ωB97M-V in C-PCM": 3.4}}], "net_reaction": {"about": "That bond's reaction with the neutral reagent, between separate molecules in the continuum with no explicit water, each at 1 mol/L but for water, which is pure. Against eight measured equilibria, ωB97M-V's net reactions are 28 kJ/mol (109%) too favourable for the four in which HF replaces a borate's OH, and 6 (47%) off on average for the rest. Against the NBS tables (Wagman et al., J. Phys. Chem. Ref. Data 11, Suppl. 2, 1982), ωB97M-V in SMD hydrates a lone HF 14 kJ/mol (43%) too weakly, and a water 4 kJ/mol (16%) too strongly, which by itself makes the side with HF too high.", "smiles": "F + O[Si](O)(O)[O][Sn]([OH])([OH])[OH] >> O[Si](O)(O)O + [OH][Sn]([OH])([OH])[F]", "free_energy_at_25_C_kJ_per_mol": {"ωB97M-V": -30.5, "PBE0-D3(BJ)": -28.9, "r²SCAN-D4": -33.4, "LC-ωPBE-D3(BJ)": -30.2, "CCSD(T)": -26.1, "ωB97M-V in C-PCM": -25.8}, "energy_without_thermal_terms_by_ωB97M-V_kJ_per_mol": -14.9}, "starts_in_the_search": 10309, "series": ["M(OH)₃–OSi(OH)₃, in which what changes is the element M", "Sn(OH)₃–OSi(OH)₃ with each etchant"], "structures_ang": {"the separate cluster": ["O 0.504 0.751 -1.901", "Si 0.842 1.477 -0.471", "O 2.439 1.799 -0.317", "O 0.208 2.984 -0.417", "O 0.300 0.541 0.753", "Sn -0.671 -1.180 0.846", "O -0.505 -1.707 -1.067", "O -2.489 -0.993 1.578", "O 0.161 -2.402 2.144", "H 0.115 -0.151 -1.858", "H 3.061 1.056 -0.338", "H -0.752 3.082 -0.500", "H -1.252 -2.238 -1.394", "H -3.032 -0.382 1.050", "H 1.071 -2.635 1.892"], "the reactants' complex": ["O 0.349 1.612 2.615", "Si -0.297 1.699 1.097", "O 0.280 2.999 0.263", "O -1.921 1.849 1.156", "O 0.259 0.402 0.361", "Sn 0.122 -1.208 -0.766", "O 0.397 -2.676 -2.086", "O -1.583 -1.906 0.118", "O 1.912 -0.326 -1.714", "F -3.024 -0.583 1.488", "O 0.753 2.044 -2.315", "O -1.007 0.040 -2.186", "O 1.429 -2.092 0.690", "O 1.291 -1.013 3.032", "H 0.001 2.175 3.323", "H -0.035 3.893 0.466", "H -2.430 1.031 1.354", "H -2.405 -1.164 0.882", "H -2.084 -2.531 -0.431", "H 2.243 -0.808 -2.492", "H 0.947 -0.094 2.963", "H 1.720 0.606 -2.010", "H 0.632 2.567 -1.488", "H -0.500 0.872 -2.413", "H -0.161 -3.443 -1.876", "H 0.933 2.676 -3.027", "H 1.396 -3.061 0.766", "H 1.358 -1.692 1.632", "H -1.246 -0.393 -3.024", "H 0.674 -1.474 3.622"], "saddle 1": ["O -2.050 1.715 1.805", "Si -0.580 2.014 1.166", "O 0.643 1.831 2.259", "O -0.498 3.579 0.688", "O -0.239 0.987 -0.038", "Sn -0.596 -0.861 -0.639", "O -1.142 -2.630 -1.340", "O -0.573 -1.747 1.373", "O -2.510 -0.187 -1.520", "F -2.759 -0.592 0.903", "O 2.697 -0.043 -2.444", "O 0.059 -0.229 -2.627", "O 1.530 -1.331 -0.385", "O 1.698 -0.700 2.243", "H -2.439 0.832 1.544", "H 0.659 2.383 3.055", "H -1.249 3.948 0.200", "H 0.170 -1.422 1.955", "H -1.444 -1.463 1.735", "H -3.035 -0.205 -0.671", "H 1.464 0.249 2.379", "H -2.504 0.735 -1.834", "H 3.093 0.834 -2.313", "H 1.046 -0.091 -2.725", "H -0.781 -3.339 -0.781", "H 3.275 -0.505 -3.074", "H 1.853 -1.093 0.525", "H 2.132 -0.895 -1.045", "H -0.218 -0.819 -3.351", "H 2.300 -0.954 2.958"], "intermediate 1": ["O -0.246 -3.119 -0.404", "Si 0.748 -1.823 -0.615", "O 1.160 -1.589 -2.180", "O 2.185 -2.067 0.154", "O -0.040 -0.563 0.001", "Sn -0.781 1.160 -0.674", "O 1.236 1.963 -0.621", "O -1.549 2.947 -1.091", "O -1.048 1.646 1.395", "F -0.475 0.595 -2.588", "O -2.902 -2.306 -0.589", "O 2.826 0.575 0.939", "O -2.728 0.257 -0.621", "O 0.904 0.941 2.886", "H 0.006 -3.987 -0.758", "H 0.646 -0.889 -2.631", "H 2.196 -2.604 0.962", "H 1.679 0.834 2.285", "H -1.623 3.081 -2.050", "H -0.267 1.395 2.021", "H 1.304 2.915 -0.432", "H -3.401 -2.605 0.188", "H -2.002 -2.694 -0.488", "H 3.763 0.818 1.012", "H 1.898 1.481 -0.027", "H 2.801 -0.376 0.689", "H -3.379 0.600 -1.258", "H -2.794 -0.769 -0.616", "H 1.166 1.611 3.537", "H -1.287 2.571 1.576"], "saddle 2": ["O 1.445 2.861 -0.634", "Si 0.559 1.849 0.285", "O -1.034 2.217 0.139", "O 1.152 2.045 1.784", "O 0.728 0.278 -0.205", "Sn -0.618 -1.372 -0.233", "O -1.395 -0.762 -2.148", "O 0.171 -1.984 1.702", "O 0.839 -2.395 -1.194", "F -1.839 -2.954 -0.219", "O 0.394 -0.010 3.437", "O 2.776 -0.726 -0.969", "O -1.926 -0.189 0.736", "O -1.851 1.748 -2.488", "H 1.203 2.988 -1.564", "H -1.605 1.447 0.414", "H 0.920 1.353 2.449", "H -1.656 2.114 -1.596", "H 1.023 -2.454 1.666", "H 2.262 -1.568 -1.182", "H -1.592 0.233 -2.300", "H 0.269 -1.250 2.387", "H -0.464 0.178 3.854", "H 0.999 -0.203 4.173", "H -0.870 -1.075 -2.906", "H 3.083 -0.355 -1.815", "H -2.839 -0.508 0.656", "H 1.831 -0.110 -0.580", "H -2.785 1.949 -2.655", "H 0.819 -3.344 -0.992"], "intermediate 2": ["O 1.140 3.017 -0.443", "Si 0.194 1.974 0.367", "O -1.371 2.250 0.024", "O 0.584 2.080 1.935", "O 0.481 0.391 -0.125", "Sn -0.830 -1.378 -0.249", "O -1.237 -0.867 -2.296", "O -0.385 -1.730 1.846", "O 0.847 -2.338 -0.784", "F -1.982 -3.002 -0.323", "O 1.666 -0.334 2.679", "O 2.773 -0.727 0.167", "O -2.322 -0.169 0.347", "O -1.773 1.611 -2.739", "H 0.962 3.201 -1.379", "H -1.940 1.442 0.191", "H 0.987 1.279 2.353", "H -1.752 2.040 -1.857", "H 0.404 -1.220 2.224", "H 2.351 -1.535 -0.217", "H -1.463 0.115 -2.495", "H -1.139 -1.559 2.437", "H 2.083 -0.547 3.528", "H 2.336 -0.507 1.981", "H -0.553 -1.147 -2.929", "H 3.534 -0.506 -0.392", "H -3.153 -0.382 -0.110", "H 1.453 0.076 -0.063", "H -2.669 1.761 -3.080", "H 0.774 -3.289 -0.598"], "saddle 3": ["O 0.799 3.087 -0.444", "Si 0.450 2.267 0.921", "O -1.088 2.391 1.420", "O 1.373 2.884 2.121", "O 0.714 0.649 0.660", "Sn -0.939 -1.302 0.467", "O 0.411 -1.382 2.294", "O -1.314 0.016 -1.263", "O 0.448 -2.111 -0.712", "F -1.463 -3.005 1.410", "O -2.713 -2.131 -0.690", "O 2.399 -0.316 -1.147", "O -2.143 -0.055 1.451", "O 0.650 1.254 -2.485", "H 0.710 2.593 -1.293", "H -1.593 1.534 1.469", "H 2.291 3.126 1.926", "H 0.618 1.348 -3.450", "H -2.004 0.687 -1.126", "H 1.854 -1.140 -1.067", "H 0.838 -2.240 2.462", "H -0.558 0.466 -1.758", "H -2.678 -2.038 -1.658", "H -2.877 -3.071 -0.500", "H 1.117 -0.715 2.214", "H 3.328 -0.570 -1.042", "H -2.285 -0.364 2.362", "H 1.480 0.389 0.076", "H 1.449 0.718 -2.269", "H 0.727 -2.970 -0.352"], "the products' complex": ["O 1.867 0.115 -2.637", "Si 2.041 -1.194 -1.692", "O 3.250 -2.017 -2.415", "O 0.660 -2.050 -1.562", "O 2.409 -0.792 -0.125", "Sn -1.524 -0.502 1.066", "O -1.521 -0.857 3.242", "O -2.171 1.361 1.413", "O -1.510 -0.165 -1.077", "F -3.336 -1.324 0.965", "O -0.039 2.868 0.658", "O -0.534 -2.235 0.820", "O 0.456 0.332 1.312", "O -0.099 1.877 -1.856", "H 1.197 0.793 -2.379", "H 3.508 -2.882 -2.060", "H 0.297 -2.261 -0.657", "H -0.738 -1.316 3.596", "H -3.097 1.472 1.144", "H -1.050 -0.889 -1.553", "H -0.472 2.471 -2.525", "H 0.211 3.694 1.100", "H -0.948 2.633 0.964", "H -1.129 -2.999 0.887", "H -1.656 -0.067 3.797", "H -1.043 0.683 -1.387", "H 1.203 -0.107 0.813", "H 0.499 1.308 1.116", "H 3.258 -0.362 0.062", "H 0.008 2.411 -1.030"]}, "run_times": ["search by a learned potential (OrbMol-v2) plus a model of solvation (30 atoms): 837 s on 32 vCPUs (AMD EPYC).", "convergence of saddles, with the descents to their ends, by B3LYP-D4 in C-PCM water, in PySCF, 6 runs (30 atoms): 486 to 1,156 s each on 16 vCPUs (AMD EPYC, Intel Xeon).", "relaxation of the lowest candidates by B3LYP-D4 in C-PCM water, in PySCF, 4 runs (30 atoms): 648 to 823 s each on 16 vCPUs (AMD EPYC, Intel Xeon).", "search by a learned potential (OrbMol-v2) plus a model of solvation, 5 runs (15 to 30 atoms): 173 to 2,136 s each on 16 vCPUs (AMD EPYC, Intel Xeon).", "vibrations by B3LYP-D4 in C-PCM water, in PySCF, 8 runs (30 atoms): 794 to 1,487 s each on 32 vCPUs (AMD EPYC).", "def2-TZVPD single points in PySCF, in four functionals in SMD water, and in ωB97M-V also in C-PCM and a vacuum, 9 runs (30 atoms): 820 to 1,038 s each on 8 vCPUs (AMD EPYC, Intel Xeon).", "relaxation of the lowest candidates by B3LYP-D4 in C-PCM water, in PySCF (15 atoms): 231 s on 8 vCPUs (AMD EPYC).", "vibrations by B3LYP-D4 in C-PCM water, in PySCF (15 atoms): 227 s on 16 vCPUs (AMD EPYC).", "relaxation of the lowest candidates by B3LYP-D4 in C-PCM water, in PySCF, 8 runs (2 to 15 atoms): 12 to 165 s each on 4 vCPUs (AMD EPYC, Intel Xeon).", "vibrations by B3LYP-D4 in C-PCM water, in PySCF, 4 runs (2 to 15 atoms): 7 to 311 s each on 4 vCPUs (AMD EPYC).", "search by a learned potential (OrbMol-v2) plus a model of solvation, 3 runs (2 to 9 atoms): 11 to 213 s each on 4 vCPUs (AMD EPYC).", "def2-TZVPD single points in PySCF, in four functionals in SMD water, and in ωB97M-V also in C-PCM and a vacuum, 5 runs (2 to 15 atoms): 11 to 347 s each on 4 vCPUs (AMD EPYC, Intel Xeon)."]}